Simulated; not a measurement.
{"formula": "CaPbSiO5", "space_group": "C2/c", "property": "electric field gradients and quadrupole couplings", "method": {"name": "r²SCAN", "program": "dft", "known_error": "In our tests on 74 crystals, 83 quadrupole couplings of various elements lay typically 10% from the measured ones, and within 25% four times in five, though small ones can be far off."}, "notes": ["The gradients are for atoms at rest. Vzz is the tensor's principal value of largest size. A coupling is the size of eQVzz/h, for the isotope's tabulated quadrupole moment Q (Stone, IAEA, INDC(NDS)-0833, 2021). A site's number counts its element's sites in the structure's order.", "Spin–orbit coupling is left out, which can move the gradients at and beside Pb. In our tests it moved some heavy elements' by next to nothing, and Bi's in Bi₂Se₃ by over half.", "We haven't compared a gradient at Pb with measurement, so the known error doesn't cover it.", "The remaining notes are on the crystal's structure and ground state.", "The gap in r²SCAN is typically 20 to 30% too narrow, by our tests."], "caution": "Some of these results are doubtful; see the notes after them.", "values": {"sites": {"Ca": {"Vzz_1e21_V_per_m2": 6.28, "asymmetry": 0.72, "isotope": "43Ca", "quadrupole_coupling_size_MHz": 6.2, "highest_NQR_line_MHz": 1.26}, "Pb": {"Vzz_1e21_V_per_m2": -35.4, "asymmetry": 0.03}, "Si": {"Vzz_1e21_V_per_m2": -0.97, "asymmetry": 0.81}, "O1": {"Vzz_1e21_V_per_m2": 12.4, "asymmetry": 0.9, "Vzz_axis": "along c", "isotope": "17O", "quadrupole_coupling_size_MHz": 7.65, "highest_NQR_line_MHz": 2.06}, "O2": {"Vzz_1e21_V_per_m2": 6.55, "asymmetry": 0.48, "Vzz_axis": "at 30° to its shortest bond (to Si)", "isotope": "17O", "quadrupole_coupling_size_MHz": 4.05, "highest_NQR_line_MHz": 1.17}, "O3": {"Vzz_1e21_V_per_m2": 7.02, "asymmetry": 0.38, "Vzz_axis": "at 23° to its shortest bond (to Si)", "isotope": "17O", "quadrupole_coupling_size_MHz": 4.35, "highest_NQR_line_MHz": 1.27}}}, "structure": {"cell": {"a": 6.778, "b": 9.124, "c": 7.284, "beta": 112.47}, "sites": [["Ca", "4e", 0, 0.3455, 0.25], ["Pb", "4a", 0, 0, 0], ["Si", "4e", 0, 0.6819, 0.25], ["O", "4e", 0, 0.1001, 0.25], ["O", "8f", 0.1212, 0.215, 0.6403], ["O", "8f", 0.1627, 0.4305, 0.9152]], "relaxed_in": "r²SCAN", "starting_structure": "a calculated one from the Alexandria database"}, "ground_state": {"method": "r²SCAN", "program": "dft", "energy_above_hull_meV_per_atom": 25, "magnetic_order": "none"}, "notes_on_the_results": {"notes": ["By Löwdin's projections, O1's p orbital along the axis of Vzz holds 1.46 electrons, and the two across it 1.77 each on average; O2's p orbital along the axis of Vzz holds 1.59 electrons, and the two across it 1.77 each on average; O3's p orbital along the axis of Vzz holds 1.58 electrons, and the two across it 1.77 each on average. These counts move charge from anions to cations, so they compare only between sites with like neighbours, and to about 0.03 electron. In our tests such counts followed large changes of a gradient, but not always those of about 10%.", "Where the asymmetry is near 1, Vzz's sign and axis say little."]}, "run_times": {"this_property": ["r²SCAN single point with electric field gradients (16 atoms, 192 k-points): 9 s on 16 vCPUs (Intel Xeon).", "r²SCAN single point (16 atoms, 192 k-points): 11 s on 16 vCPUs (Intel Xeon).", "Together these used 5.3 vCPU-minutes."]}}